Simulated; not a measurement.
{"formula": "La3Si2O7Cl3", "space_group": "P2_1", "property": "Pockels effect", "method": {"name": "r²SCAN perturbation theory for χ⁽²⁾, the Raman tensors, the Born charges and the vibrations at Γ, in a clamped cell at 0 K and at low optical frequency", "program": "The DFT code, with our own scripts for combining those by Veithen, Gonze and Ghosez's formula", "known_error": "In our tests on ten bulk crystals with gaps over 1.5 eV in r²SCAN, a main entry was typically 16% from the measured one and 0.6 to 1.3 times it, but three or four times off against films of AlN and GaN, and other entries were rougher."}, "notes": ["r is in Voigt's notation, with x along a, y along b and z normal to both. Symmetry gives the entries that aren't listed, and all change sign in the inverted crystal.", "Each largest value is over all polarisations of the light and directions of the field. The field's sense, which isn't given, is the one that makes r positive, and its parts' signs follow that.", "A field E changes the refractive index n by −n³rE/2.", "The electrons' and the ions' parts are given for the six largest entries only.", "The remaining notes are on the crystal's structure and ground state.", "The gap in r²SCAN is typically 20 to 30% too narrow, by our tests."], "structure": {"cell": {"a": 5.382, "b": 12.168, "c": 7.929, "beta": 108.82}, "sites": [["La", "2a", 0.0229, 0, 0.4213], ["La", "2a", 0.2878, 0.9745, 0.9707], ["La", "2a", 0.4359, 0.2535, 0.2999], ["Si", "2a", 0.217, 0.6611, 0.9347], ["Si", "2a", 0.3903, 0.5494, 0.3156], ["O", "2a", 0.0884, 0.1226, 0.129], ["O", "2a", 0.1008, 0.5075, 0.3072], ["O", "2a", 0.2698, 0.7876, 0.9021], ["O", "2a", 0.359, 0.5935, 0.811], ["O", "2a", 0.377, 0.6219, 0.1381], ["O", "2a", 0.4125, 0.9487, 0.6966], ["O", "2a", 0.4474, 0.1112, 0.5031], ["Cl", "2a", 0.0122, 0.75, 0.4937], ["Cl", "2a", 0.1593, 0.3743, 0.9405], ["Cl", "2a", 0.4583, 0.8803, 0.3362]], "relaxed_in": "r²SCAN", "starting_structure": "a measured one from the Crystallography Open Database"}, "values": {"largest_r_pm_per_V": 1.61, "largest_n3r_pm_per_V": 10.9, "largest_n3r_over_the_permittivity_along_the_field_pm_per_V": 0.84, "of_the_largest_r": {"light_polarised": "at θ = 45° from z and φ = 81° from x", "field": "at θ = 65° from z and φ = 48° from x", "electrons_part_pm_per_V": 0.1, "ions_part_pm_per_V": 1.51, "clamped_permittivity_along_the_field": 13.1, "vibrations_that_give_most": [{"frequency_cm-1": 210, "part_pm_per_V": 0.39, "kinetic_energy": "61% on O, 23% on La and 10% on Si"}]}, "r_pm_per_V": {"r41": -1.06, "r22": -1.05, "r32": -0.99, "r43": -0.61, "r63": -0.54, "r52": -0.49, "r61": 0.49, "r12": 0.11}, "electrons_parts_pm_per_V": {"r41": -0.14, "r22": 0.07, "r32": -0.08, "r43": -0.09, "r63": -0.14, "r52": -0.14}, "ions_parts_pm_per_V": {"r41": -0.92, "r22": -1.12, "r32": -0.91, "r43": -0.53, "r63": -0.4, "r52": -0.35}, "refractive_indices_for_light_polarised": {"along b": 1.881, "at θ = 10° from z and φ = 180° from x": 1.894, "at θ = 80° from z and φ = 0° from x": 1.912}}, "ground_state": {"method": "r²SCAN", "program": "dft", "energy_above_hull_meV_per_atom": 0, "magnetic_order": "none"}, "notes_on_the_results": {"notes": ["The electrons' response keeps r²SCAN's own gap, which is about 4.8 eV on its k-mesh, though a mesh can miss the band edges. The cell is clamped, as above its acoustic resonances, so the part that a piezoelectric strain adds is left out.", "The product n³r is largest for about the same light and field as r.", "The ratio of n³r to the clamped permittivity along the field is largest for about the same light and field as r."]}, "run_times": {"this_property": ["r²SCAN DFPT Raman tensors and χ⁽²⁾ with their ground state (30 atoms, 12 k-points, 60-point k-mesh for the density and further k-points of its own for the field's response): 2.2 min on 16 vCPUs (AMD EPYC).", "r²SCAN DFPT Γ-point phonons, permittivity and Born charges with their ground state (30 atoms, 24 k-points, further k-points of its own for the field's response): 2.5 min on 16 vCPUs (AMD EPYC).", "Together these used 75 vCPU-minutes."]}}